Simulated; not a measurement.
{"conductor": "Al3Sc (L12)", "boundary": "Σ19 (532)[-111] symmetric tilt boundary", "disorientation_deg": 46.8, "series": ["The resistance of grain boundaries in Al3Sc (L12): symmetric tilt about [-111]", "The resistance of the Σ19 (532)[-111] symmetric tilt boundary in cubic conductors"], "method": "Landauer transmission at zero bias between two semi-infinite perfect crystals, from plane-wave PAW DFT in our DFT code, in r²SCAN, PBEsol and LAK (the meta-GGA of Lebeda, Aschebrock and Kümmel), all on one structure. The junction's potential comes from a slab of 290 atoms, with about 15 Å or more of each crystal, k-points that span 57 Å or more, Fermi–Dirac occupations at 300 K and no search for lower electronic states. Each crystal's potential comes from a bulk run of its own. The plane waves fade out smoothly around 330 eV in r²SCAN, 300 eV in PBEsol and 570 eV in LAK. The conductance per area, G, is averaged over the electrons' energies at 300 K, with the atoms at rest, and is summed over 275 inequivalent k-points in r²SCAN, which the program refined. With G₁ and G₂ the perfect crystals' ballistic conductances, the specific resistance is 1/G − (1/G₁ + 1/G₂)/2, a formula that takes the arriving electrons' directions to be randomised. 1 fΩ m² is 10⁻¹⁵ Ω m². In r²SCAN, PBEsol and LAK we left out the program's second self-consistent run, at 300 K and on refined k-points.", "structure_found_by": "The clean boundary is flat, ordered and at 0 K. 2,656 trials on interatomic potentials, ranked by the learned potential PET-MAD, proposed its forms, at the crystal's own composition. r²SCAN relaxed the best in a periodic bicrystal, whose boundaries are about 12 Å apart, and this is the lowest that ended soundly, or the simplest that ties with it. It was then set between two perfect crystals at r²SCAN's lattice, which were held at the offset of that bicrystal's grains, and r²SCAN relaxed the 19 Å between them again, in a slab with about 7 Å or more of each.", "tests": "On 15 ordered grain boundaries in 11 conductors, 25 Å of each crystal in the slab changed the resistance by at most 0.5%. Relaxing a region about 10 Å thicker around each of those boundaries changed its resistance by at most 2%. As a second code, SIESTA with TBtrans repeated 200 of our smaller ordered boundaries in PBEsol, on the same structures and by the same formula. Of those, 95 had a guest, and 183 were drawn at random. It gave no result on 2 more. Our DFT code's whole resistance differed from SIESTA's by a median 1.3%, and by at most 20%.", "lab_check": "We found no usable measurement of the resistance of a boundary or fault in such a compound. On elemental metals' clean boundaries this method missed its lab check, as in earlier studies, since real polycrystals resisted up to several times as much.", "results": {"r²SCAN": {"specific_resistance_fOhm_m2": 2.43, "conductance_per_fOhm_m2": 0.2381, "perfect_crystal's_ballistic_conductance_per_fOhm_m2": 0.564, "percent_of_channels_reflected": 57.8, "program's_estimate_of_the_k_sum's_error_in_the_conductance_percent": 0.8}, "PBEsol": {"specific_resistance_fOhm_m2": 2.32, "conductance_per_fOhm_m2": 0.2448, "perfect_crystal's_ballistic_conductance_per_fOhm_m2": 0.566, "percent_of_channels_reflected": 56.8, "program's_estimate_of_the_k_sum's_error_in_the_conductance_percent": 0.8}, "LAK": {"specific_resistance_fOhm_m2": 2.5, "conductance_per_fOhm_m2": 0.2338, "perfect_crystal's_ballistic_conductance_per_fOhm_m2": 0.563, "percent_of_channels_reflected": 58.5, "program's_estimate_of_the_k_sum's_error_in_the_conductance_percent": 0.8}}, "range_across_methods_as_percent_of_their_mean": 7.6, "resistivity_that_one_such_boundary_across_a_line_every_10_nm_would_add_uOhm_cm": {"r²SCAN": 24.3, "PBEsol": 23.2, "LAK": 25.0}, "copper_calculated_likewise": {"boundary": "Σ5 (210)[001] symmetric tilt boundary", "specific_resistance_fOhm_m2": {"r²SCAN": 0.142, "PBEsol": 0.14, "LAK": 0.146}, "this_boundary's_over_that": {"r²SCAN": 17, "PBEsol": 17, "LAK": 17}}, "the_boundary": {"about": "In r²SCAN, for the clean boundary in the periodic bicrystal. A bond joins unlike atoms within 3.61 Å. An atom is disturbed if its neighbours lie, as a root mean square, over a tenth of the shortest bond from their places in either grain.", "lattice_constants_A": [4.087, 4.087, 4.087], "energy_J_m2": 1.105, "excess_volume_A3_per_A2": 0.34, "repeat's_area_A2": 102.9, "the_boundary's_plane_is": "a glide plane", "disturbed_atoms_per_nm2": 31.1, "net_bonds_missing_per_nm2": 7.8, "shortest_distances_A": {"bicrystal": {"Al–Al": 2.59, "Al–Sc": 2.76, "Sc–Sc": 3.68}, "bulk": {"Al–Al": 2.89, "Al–Sc": 2.89, "Sc–Sc": 4.09}}}, "its_electrons": {"method": "r²SCAN", "percent_reflected_at_0.15_eV_below_the_Fermi_level_at_it_and_0.15_eV_above": [58, 58, 56]}, "structure": {"repeat_in_the_plane_A": [[7.0782, 0.0, 0.0], [2.3594, 14.5444, 0.0]], "lower_crystal": {"fills_the_heights_below_A": 2.986, "vectors_A": [[7.0782, 0.0, 0.0], [2.3594, 14.5444, 0.0], [0.0, -5.7412, 0.6629]], "atoms_A": [["Sc", 2.949, 5.55, 3.814], ["Al", 5.309, 5.741, 5.472], ["Al", 2.949, 7.272, 6.134], ["Al", 2.949, 4.402, 6.466]]}, "atoms_between_A": [["Al", 5.306, 4.012, 3.152], ["Sc", 2.949, 11.298, 3.168], ["Al", 5.312, 1.139, 3.499], ["Al", 2.947, 8.428, 3.483], ["Al", 7.67, 12.831, 3.835], ["Sc", 2.942, 5.551, 3.801], ["Al", 7.666, 9.967, 4.157], ["Al", 2.946, 2.667, 4.149], ["Al", 7.661, 7.085, 4.462], ["Sc", 5.302, 14.343, 4.499], ["Al", 7.653, 4.195, 4.797], ["Al", 5.31, 11.494, 4.839], ["Al", 0.578, 1.328, 5.15], ["Sc", 5.305, 8.624, 5.133], ["Al", 2.949, 13.019, 5.509], ["Al", 5.298, 5.739, 5.445], ["Al", 2.959, 10.17, 5.826], ["Sc", 5.293, 2.857, 5.837], ["Al", 2.943, 7.283, 6.114], ["Al", 5.298, -0.007, 6.18], ["Al", 2.935, 4.393, 6.43], ["Sc", 7.684, 11.699, 6.53], ["Al", 2.932, 1.498, 6.822], ["Al", 7.673, 8.828, 6.773], ["Sc", 7.66, 5.927, 7.08], ["Al", 5.298, 13.197, 7.204], ["Al", 0.573, 3.037, 7.447], ["Al", 5.318, 10.352, 7.498], ["Al", 5.304, 7.481, 7.748], ["Sc", 0.573, 0.197, 7.848], ["Al", 5.302, 4.59, 8.103], ["Al", 2.973, 11.892, 8.222], ["Sc", 2.954, 8.997, 8.449], ["Al", 5.31, 1.695, 8.535], ["Al", 2.923, 6.1, 8.748], ["Al", 7.656, 13.397, 8.926], ["Sc", 2.946, 3.244, 9.048], ["Al", 7.678, 10.549, 9.179], ["Al", 7.64, 7.692, 9.331], ["Al", 2.869, 0.383, 9.578], ["Al", 7.641, 4.708, 9.708], ["Sc", 5.319, 12.055, 9.949], ["Al", 5.383, 9.192, 10.064], ["Al", 0.597, 1.878, 10.304], ["Sc", 5.303, 6.337, 10.355], ["Al", 2.965, 13.591, 10.685], ["Al", 5.349, 3.449, 10.777], ["Al", 2.902, 10.832, 10.816], ["Al", 2.881, 7.698, 10.999], ["Sc", 5.207, 0.494, 11.265], ["Al", 2.777, 4.907, 11.408], ["Al", 7.752, 6.476, 11.653], ["Al", 7.766, 12.213, 11.656], ["Al", 3.009, 2.288, 11.677], ["Sc", 7.777, 9.333, 11.753], ["Sc", 4.238, 9.333, 12.785], ["Al", 6.548, 2.288, 12.861], ["Al", 4.227, 12.213, 12.882], ["Al", 4.213, 6.476, 12.885], ["Al", 6.317, 4.907, 13.13], ["Sc", 1.668, 0.494, 13.273], ["Al", 6.421, 7.698, 13.539], ["Al", 6.441, 10.832, 13.722], ["Al", 1.81, 3.449, 13.761], ["Al", 6.504, 13.591, 13.853], ["Sc", 1.764, 6.337, 14.183], ["Al", 4.136, 1.878, 14.234], ["Al", 1.844, 9.192, 14.473], ["Sc", 8.858, 12.055, 14.588], ["Al", 4.102, 4.708, 14.83], ["Al", 6.408, 0.383, 14.96], ["Al", 4.101, 7.692, 15.207], ["Al", 4.139, 10.549, 15.359], ["Sc", 6.485, 3.244, 15.49], ["Al", 4.117, 13.397, 15.612], ["Al", 6.462, 6.1, 15.79], ["Al", 1.771, 1.695, 16.003], ["Sc", 6.493, 8.997, 16.089], ["Al", 6.512, 11.892, 16.316], ["Al", 1.763, 4.59, 16.435], ["Sc", 4.112, 0.197, 16.69], ["Al", 1.765, 7.481, 16.79], ["Al", 1.779, 10.352, 17.04], ["Al", 4.112, 3.037, 17.091], ["Al", 8.837, 13.197, 17.333], ["Sc", 4.121, 5.927, 17.458], ["Al", 4.134, 8.828, 17.765], ["Al", 6.471, 1.498, 17.716], ["Sc", 4.145, 11.699, 18.008], ["Al", 6.474, 4.393, 18.108], ["Al", 6.482, 7.283, 18.424], ["Al", 1.759, -0.007, 18.357], ["Al", 6.499, 10.17, 18.712], ["Sc", 1.754, 2.857, 18.701], ["Al", 6.488, 13.019, 19.029], ["Al", 1.759, 5.739, 19.093], ["Al", 4.117, 1.328, 19.388], ["Sc", 1.766, 8.624, 19.405], ["Al", 4.114, 4.195, 19.741], ["Al", 8.85, 11.494, 19.698], ["Al", 4.121, 7.085, 20.076], ["Sc", 8.841, 14.343, 20.039], ["Al", 4.126, 9.967, 20.38], ["Al", 6.485, 2.667, 20.389], ["Al", 4.131, 12.831, 20.703], ["Sc", 6.481, 5.551, 20.736], ["Al", 1.773, 1.139, 21.039], ["Al", 6.486, 8.428, 21.055], ["Al", 1.767, 4.012, 21.386], ["Sc", 6.488, 11.298, 21.37]], "upper_crystal": {"fills_the_heights_above_A": 21.552, "vectors_A": [[-7.0782, 0.0, 0.0], [-2.3594, -14.5444, 0.0], [0.0, 5.7412, 0.6629]], "atoms_A": [["Sc", 6.488, 8.995, 16.083], ["Al", 4.129, 8.803, 17.74], ["Al", 6.488, 7.272, 18.403], ["Al", 6.488, 10.143, 18.735]]}}, "run_times": ["r²SCAN relaxation between two leads, in our DFT code (194 atoms): 85 s on 32 vCPUs (AMD EPYC).", "r²SCAN transmission in our DFT code (290 atoms): 160 s on one H100.", "PBEsol transmission in our DFT code (290 atoms): 141 s on one H100.", "LAK transmission in our DFT code (290 atoms): 324 s on one H100."]}